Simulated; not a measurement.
{"series": "Ions by the loss of CO from Ru(CO)ₙ(tBu-dad), in the gas", "what_changes": "the number of CO ligands, n", "about": "These values are gathered from the members' own records, and the series may have further members that aren't given here. A pair of members is compared in the methods that have both. The methods disagree on it if two put it in opposite orders, each by more than any stated margin, and it's otherwise too close to tell if one is within that margin. Signs are counted likewise. A percentage is null where the mean size is within the margin. Agreement between methods doesn't show that they're right.", "quantities": [{"quantity": "the threshold at 0 K of dissociative ionisation, in eV", "methods_and_checks": ["A threshold is the least energy that an electron has to bring for the parts at rest, with no barrier or resonance calculated, and a negative one means that the step gives out energy. Single points in PySCF, in a triple-zeta basis with diffuse functions (quadruple zeta for CCSD(T)), on ωB97X-D3(BJ) structures, with a shared spin–orbit shift and, unless the value is vertical, zero-point energy. A member may never have been made. Each ion has the lowest form that any start reached. Other isomers weren't searched for, and may lie lower. The check that follows covers only the members that are marked as within it. On 16 measured thresholds of dissociative ionisation (of halomethanes, three hydrides and three carbonyls), ωB97M-V is off by a mean of 0.25 eV (2.1%), which passes the limit of 3% that was set beforehand, as do its trends."], "members": [{"member": "e⁻ + Ru(CO)(tBu-dad) → Ru(tBu-dad)⁺ + CO + 2 e⁻", "note": "ωB97M-V lies 0.45 eV outside the other functionals' range for this value, so the main value is unsure. In smaller compounds of transition metals where it did so, CCSD(T) usually lay towards the others. The triplet of Ru(CO)(tBu-dad) lies too close to its singlet to be sure of its spin. Its own record has more doubts.", "ωB97M-V": 7.23, "PBE0-D3(BJ)": 7.68, "r²SCAN-D4": 7.98, "B2GP-PLYP-D3(BJ)": 8.16}, {"member": "e⁻ + Ru(CO)2(tBu-dad) → Ru(CO)(tBu-dad)⁺ (rearranged) + CO + 2 e⁻", "note": "Ru(CO)(tBu-dad)⁺ has 1 new Ru–H contact at a bonding distance (2.01 Å). So this value isn't comparable with an intact ion's. ωB97M-V lies 0.45 eV outside the other functionals' range for this value, so the main value is unsure. In smaller compounds of transition metals where it did so, CCSD(T) usually lay towards the others. The singlet of Ru(CO)2(tBu-dad) lies too close to its triplet to be sure of its spin.", "ωB97M-V": 7.55, "PBE0-D3(BJ)": 8.02, "r²SCAN-D4": 8.23, "B2GP-PLYP-D3(BJ)": 8.01}, {"member": "e⁻ + Ru(CO)3(tBu-dad) → Ru(CO)2(tBu-dad)⁺ + CO + 2 e⁻", "note": "ωB97M-V lies 0.48 eV outside the other functionals' range for this value, so the main value is unsure. In smaller compounds of transition metals where it did so, CCSD(T) usually lay towards the others. In the reference determinant of B2GP-PLYP-D3(BJ), Ru(CO)3(tBu-dad) is a mixture of spins (⟨S²⟩ is 0.64, against 0.00 for a pure singlet), which makes B2GP-PLYP-D3(BJ) less sure. Its own record has more doubts.", "ωB97M-V": 6.8, "PBE0-D3(BJ)": 7.37, "r²SCAN-D4": 7.75, "B2GP-PLYP-D3(BJ)": 7.28}], "agreement": {"margin": 0.05, "all methods": {"on_each_member's_sign": {"agree": 3, "disagree": 0}, "on_each_pair's_order": {"agree": 2, "disagree": 1}}, "PBE0-D3(BJ) against ωB97M-V": {"on_each_member's_sign": {"agree": 3, "disagree": 0}, "on_each_pair's_order": {"agree": 3, "disagree": 0}, "mean_difference": 0.497, "mean_absolute_difference_as_percent_of_the_mean_size": 6.9, "mean_absolute_difference_in_changes_between_members_as_percent_of_their_mean_size": 16.0}, "r²SCAN-D4 against ωB97M-V": {"on_each_member's_sign": {"agree": 3, "disagree": 0}, "on_each_pair's_order": {"agree": 3, "disagree": 0}, "mean_difference": 0.793, "mean_absolute_difference_as_percent_of_the_mean_size": 11.0, "mean_absolute_difference_in_changes_between_members_as_percent_of_their_mean_size": 36.0}, "B2GP-PLYP-D3(BJ) against ωB97M-V": {"on_each_member's_sign": {"agree": 3, "disagree": 0}, "on_each_pair's_order": {"agree": 2, "disagree": 1}, "mean_difference": 0.623, "mean_absolute_difference_as_percent_of_the_mean_size": 8.7, "mean_absolute_difference_in_changes_between_members_as_percent_of_their_mean_size": 62.7}}}, {"quantity": "the threshold at 0 K of dissociative attachment, with the electron on what remains, in eV", "methods_and_checks": ["A threshold is the least energy that an electron has to bring for the parts at rest, with no barrier or resonance calculated, and a negative one means that the step gives out energy. Single points in PySCF, in a triple-zeta basis with diffuse functions (quadruple zeta for CCSD(T)), on ωB97X-D3(BJ) structures, with a shared spin–orbit shift and, unless the value is vertical, zero-point energy. A member may never have been made. Each ion has the lowest form that any start reached. Other isomers weren't searched for, and may lie lower. Thresholds of attachment aren't checked against measurements."], "members": [{"member": "e⁻ + Ru(CO)(tBu-dad) → Ru(tBu-dad)⁻ + CO", "note": "ωB97M-V lies 0.51 eV outside the other functionals' range for this value, so the main value is unsure. In smaller compounds of transition metals where it did so, CCSD(T) usually lay towards the others. The triplet of Ru(CO)(tBu-dad) lies too close to its singlet to be sure of its spin.", "ωB97M-V": 1.51, "PBE0-D3(BJ)": 2.02, "r²SCAN-D4": 2.15, "B2GP-PLYP-D3(BJ)": 2.27}, {"member": "e⁻ + Ru(CO)2(tBu-dad) → Ru(CO)(tBu-dad)⁻ + CO", "note": "The singlet of Ru(CO)2(tBu-dad) lies too close to its triplet to be sure of its spin.", "ωB97M-V": 0.88, "PBE0-D3(BJ)": 1.18, "r²SCAN-D4": 1.12, "B2GP-PLYP-D3(BJ)": 1.0}, {"member": "e⁻ + Ru(CO)3(tBu-dad) → Ru(CO)2(tBu-dad)⁻ + CO", "note": "In the reference determinant of B2GP-PLYP-D3(BJ), Ru(CO)3(tBu-dad) is a mixture of spins (⟨S²⟩ is 0.64, against 0.00 for a pure singlet), which makes B2GP-PLYP-D3(BJ) less sure. ", "ωB97M-V": -0.46, "PBE0-D3(BJ)": -0.13, "r²SCAN-D4": -0.02, "B2GP-PLYP-D3(BJ)": -0.63}], "agreement": {"margin": 0.05, "all methods": {"on_each_member's_sign": {"agree": 2, "disagree": 0, "too_close_to_tell": 1}, "on_each_pair's_order": {"agree": 3, "disagree": 0}}, "PBE0-D3(BJ) against ωB97M-V": {"on_each_member's_sign": {"agree": 3, "disagree": 0}, "on_each_pair's_order": {"agree": 3, "disagree": 0}, "mean_difference": 0.38, "mean_absolute_difference_as_percent_of_the_mean_size": 40.0, "mean_absolute_difference_in_changes_between_members_as_percent_of_their_mean_size": 10.7}, "r²SCAN-D4 against ωB97M-V": {"on_each_member's_sign": {"agree": 2, "disagree": 0, "too_close_to_tell": 1}, "on_each_pair's_order": {"agree": 3, "disagree": 0}, "mean_difference": 0.44, "mean_absolute_difference_as_percent_of_the_mean_size": 46.3, "mean_absolute_difference_in_changes_between_members_as_percent_of_their_mean_size": 20.3}, "B2GP-PLYP-D3(BJ) against ωB97M-V": {"on_each_member's_sign": {"agree": 3, "disagree": 0}, "on_each_pair's_order": {"agree": 3, "disagree": 0}, "mean_difference": 0.237, "mean_absolute_difference_as_percent_of_the_mean_size": 36.8, "mean_absolute_difference_in_changes_between_members_as_percent_of_their_mean_size": 47.2}}}]}